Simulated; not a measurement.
{"formula": "Sc3HfCu4", "space_group": "R-3m", "property": "plasma frequency and Fermi velocity", "method": {"name": "r²SCAN", "program": "The DFT code and BoltzTraP2 26.3.1", "known_error": "In our tests on 28 metals, its plasma frequencies missed the measured ones by 13% in the median and were mostly too high, most of all in the magnets Fe and FeSn, at 1.7 and 2.6 times the measured."}, "notes": ["BoltzTraP2 interpolated the bands from 1175 irreducible k-points. The sums over the Fermi surface are at 300 K, without spin–orbit coupling. The plasma frequency is Drude's, unscreened. All electrons are taken to have one mean free path λ, which isn't calculated. Correlations that make electrons heavier are left out."], "structure": {"cell": {"a": 4.573, "c": 22.382}, "sites": [["Sc", "3a", 0, 0, 0], ["Sc", "6c", 0, 0, 0.2519], ["Hf", "3b", 0, 0, 0.5], ["Cu", "6c", 0, 0, 0.128], ["Cu", "6c", 0, 0, 0.3776]], "relaxed_in": "r²SCAN", "starting_structure": "a calculated one from the Alexandria database"}, "values": {"plasma_frequency_eV": 4.38, "rms_fermi_velocity_1e5_m_per_s": 4.2, "resistivity_times_mean_free_path_1e-16_ohm_m2": 11.4, "lowest_plasma_frequency_eV": 4.29, "highest_plasma_frequency_eV": 4.42, "resistivity_times_mean_free_path_along_best_axis_1e-16_ohm_m2": 11.2, "resistivity_times_mean_free_path_along_worst_axis_1e-16_ohm_m2": 11.8}, "ground_state": {"method": "r²SCAN", "program": "dft", "energy_above_hull_meV_per_atom": 26, "magnetic_order": "none"}, "notes_on_the_results": {"notes": ["The plasma frequency is 4.42 eV in the ab plane and 4.29 along c, with a root mean square of 4.38. On their own k-mesh, these sums have 0.70 states per eV and atom at the Fermi level.", "The resistivity times λ is 11.2 × 10⁻¹⁶ Ω m² in the ab plane and 11.8 along c, with a harmonic mean of 11.4."]}, "run_times": {"this_property": ["r²SCAN single point with band energies (8 atoms, 392 k-points, bands at 58 k-points): 16 s on 4 vCPUs (AMD EPYC).", "r²SCAN single point with band energies, 6 runs (8 atoms, 392 k-points): from 10 s (bands at 168 k-points) to 23 s (bands at 1,175 k-points) on 16 vCPUs (AMD EPYC), summing to 92 s.", "BoltzTraP2, band interpolation and Boltzmann transport, 4 runs (8 atoms, 7 bands): from 6 s (58 irreducible k-points) to 12 s (1,175 irreducible k-points) on 4 vCPUs (AMD EPYC), summing to 30 s.", "Together these used 28 vCPU-minutes."]}}